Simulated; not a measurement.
{"compound": "In2(hmds)4Cl2", "formula": "C24H72Cl2In2N4Si8", "g_per_mol": 942.1, "ligands_with_charges_guessed_from_their_bond_lengths": {"hmds": "C[Si](C)(C)[N-][Si](C)(C)C, bound by 1 N", "Cl": "[Cl-], bound by 1 Cl to 2 metal atoms"}, "crystal": "The start is a measured structure (at 193 K, Yamashita et al., 2014, doi:10.1039/C4SC01332H; COD 1516599). As it's used here, it's in P-1 and is made of molecules, with 2 C24H72Cl2In2N4Si8 in a primitive cell.", "method": "Plane-wave PAW DFT in VASP 6.6.1, at 520 eV, without spin–orbit coupling. rev-vdW-DF2 relaxed the crystal, with its cell and in its starting symmetry unless a mode at Γ proved clearly unstable, and the free molecule. r²SCAN-D4, r²SCAN+rVV10 and, in all but the dearest crystals, PBE0-D4 are single points on those structures. The compound is taken to stay this crystal and to evaporate whole: melting, other crystal forms, the loss of a ligand and decomposition weren't calculated, so a value doesn't show that it can be sublimed. Each molecule is in a cube that keeps it over 9 Å from its images, with a dipole correction. The crystal's k-mesh is 2×2×1 for its energies, in a primitive cell of 8.9×11.8×23.4 Å, and repeats over at least 10.5 Å for its relaxation. PBE0's exact exchange is cut off at 7 Å in both phases. No other size of molecule was tried in the vapour. Its vibrations weren't calculated, so it has no vapour pressure, and the crystal's stability is untested.", "known_errors": ["In a check against measurements, rev-vdW-DF2 met our marks for enthalpies and temperatures, but missed our mark for changes between like compounds. They're mostly halides, carbonyls, cyclopentadienyls and β-diketonates, with no amide or alkoxide. Some vibrations, single points and gases' shapes were redone after its first scores.", "On 69 measured crystals the enthalpy's mean error was 13% in rev-vdW-DF2, 13% in r²SCAN-D4, 19% in r²SCAN+rVV10 and 11% in PBE0-D4, with biases of +8%, +3%, +17% and +3%. Part of that is the measurements', as two of one compound differ by 13% on average, in the 39 that have several. In rev-vdW-DF2 the change between 92 like pairs was off by 14 kJ/mol (81% of its mean size), with the right sign in 40 of the 53 changes of 10 kJ/mol or more.", "On 29, the kelvins at which a measured pressure is reached were off by 8%, 12%, 8% and 12%, in that order of methods, and the pressures by a mean 1.0, 1.6, 1.0 and 1.7 powers of ten. For the 16 metal-organics, hypothetical packings included, log10 of the calculated pressure over the measured one averaged +1.2, +1.9, +0.1 and +2.4, and 9 M(acac)3's entropies of sublimation were 12 to 20% too high, which r²SCAN+rVV10's high enthalpies offset.", "Hypothetical packings were off by 24% in 25 enthalpies and 15% in 6 temperatures, in rev-vdW-DF2. The worst temperature, ZrBr4's, was off by -44%.", "A second DFT program, our DFT code, repeated 44 early crystals' static energies on the same structures. It differed by a mean 1.5% in r²SCAN+rVV10, but was always lower in rev-vdW-DF2: by 4 to 7% for compounds with carbon, and by up to 18% for halides.", "In small crystals, 680 eV (six tested) or finer grids (five) moved the static energies by 0.6% at most. Another 3 Å on the least vacuum and the mesh's least repeat (eleven) moved them by up to 0.3%, or 2% in SbI3. A larger cell for the vibrations moved six crystals' entropies by up to 1.6%, and their lowest optical modes by up to 7%, but in 39 whose first cell had forces of over 0.04 eV/Å it moved the entropy by up to 6%, and in 17 of those a low mode by 10 to 58%. ", "For a random 30 early molecules of over 35 atoms, a longer search of the gas's shapes, from another seed, gained at most 0.6 kJ/mol (0.3% of the static energy). "], "spin": {"net_unpaired_electrons": "0", "about": "No other spin of the crystal's own molecule was calculated. The monomer's spin was chosen separately."}, "sublimation": [{"change": "In2(hmds)4Cl2, crystal → In2(hmds)4Cl2, gas", "static_energy_kJ_per_mol": {"rev-vdW-DF2": 187.4, "r²SCAN-D4": 156.8, "r²SCAN+rVV10": 181.0, "PBE0-D4": 156.3, "range": "31.1 kJ/mol, 18% of their mean size"}, "enthalpy_at_298_K_kJ_per_mol_guessed_as_2RT_less": {"rev-vdW-DF2": 182.4, "r²SCAN-D4": 151.8, "r²SCAN+rVV10": 176.1, "PBE0-D4": 151.3, "range": "31.1 kJ/mol, 19% of their mean size"}}, {"change": "1/2 In2(hmds)4Cl2, crystal → InC12ClH36N2Si4 (the monomer), gas", "static_energy_kJ_per_mol": {"rev-vdW-DF2": 139.5, "r²SCAN-D4": 128.8, "r²SCAN+rVV10": 144.0, "PBE0-D4": 126.9, "range": "17.1 kJ/mol, 13% of their mean size"}, "enthalpy_at_298_K_kJ_per_mol_guessed_as_2RT_less": {"rev-vdW-DF2": 134.5, "r²SCAN-D4": 123.9, "r²SCAN+rVV10": 139.0, "PBE0-D4": 121.9, "range": "17.1 kJ/mol, 13% of their mean size"}}], "parts_of_the_first_static_energy_kJ_per_mol": {"parting_the_rigid_molecules_in_rev-vdW-DF2": 205.5, "their_relaxing_in_the_gas_in_rev-vdW-DF2": -18.1, "the_D4_term_of_r²SCAN-D4": 130.0, "the_D4_term_of_PBE0-D4": 198.8}, "in_rev-vdW-DF2": {"mean_bonds_Å": {"measured": {"In–Cl": 2.548, "In–N": 2.047}, "relaxed_crystal": {"In–Cl": 2.594, "In–N": 2.069}, "gas": {"In–Cl": 2.579, "In–N": 2.068}}, "crystal": {"density_g_per_cm3": 1.385, "short_contacts_between_molecules_Å": {"H···H": 1.99, "C···H": 2.85, "Cl···H": 2.93}, "space_group": "P-1", "hall_symbol": "-P 1", "cell_Å_and_degrees": [8.893, 11.841, 23.376, 94.611, 96.699, 111.176], "fractional_sites": "In 0.6283 0.2128 0.3257; In 0.3833 0.1493 0.1717; Cl 0.6547 0.1400 0.2212; Cl 0.3397 0.1918 0.2781; Si 0.8472 0.0976 0.4012; Si 0.4914 0.9265 0.3617; Si 0.8809 0.5071 0.3280; Si 0.6241 0.4361 0.4103; Si 0.5847 0.2912 0.0783; Si 0.4395 0.4425 0.1498; Si 0.2184 0.8393 0.1304; Si 0.0060 0.9905 0.1465; N 0.6491 0.0697 0.3664; N 0.7226 0.3982 0.3553; N 0.4743 0.3074 0.1339; N 0.1979 0.9804 0.1443; C 0.9990 0.2221 0.3688; C 0.8699 0.1475 0.4813; C 0.9051 0.9603 0.3911; C 0.5047 0.8146 0.3024; C 0.4998 0.8634 0.4331; C 0.2842 0.9359 0.3470; C 0.8286 0.6437 0.3132; C 0.9208 0.4401 0.2586; C 0.0792 0.5697 0.3805; C 0.5016 0.2923 0.4394; C 0.7787 0.5434 0.4717; C 0.4779 0.5104 0.3851; C 0.8119 0.3755 0.0975; C 0.5149 0.3442 0.0102; C 0.5475 0.1244 0.0602; C 0.2697 0.4533 0.0968; C 0.3864 0.4610 0.2245; C 0.6318 0.5781 0.1468; C 0.4365 0.8530 0.1328; C 0.1265 0.7335 0.1839; C 0.1122 0.7588 0.0553; C 0.8525 0.8973 0.0816; C 0.9221 0.9431 0.2149; C 0.0274 0.1538 0.1427; H 0.9800 0.3091 0.3740; H 0.9959 0.1954 0.3221; H 0.1238 0.2408 0.3909; H 0.7830 0.0776 0.5024; H 0.8479 0.2329 0.4893; H 0.9942 0.1638 0.5031; H 0.9065 0.9336 0.3450; H 0.8247 0.8797 0.4081; H 0.0297 0.9838 0.4147; H 0.6205 0.7998 0.3095; H 0.4958 0.8476 0.2598; H 0.4039 0.7251 0.2996; H 0.4782 0.9218 0.4678; H 0.6158 0.8532 0.4479; H 0.4019 0.7722 0.4288; H 0.2515 0.9520 0.3024; H 0.2736 0.0086 0.3770; H 0.1917 0.8486 0.3542; H 0.8167 0.6930 0.3533; H 0.7147 0.6194 0.2824; H 0.9282 0.7086 0.2944; H 0.8120 0.4075 0.2248; H 0.9620 0.3637 0.2639; H 0.0183 0.5120 0.2423; H 0.1155 0.4984 0.3983; H 0.0746 0.6319 0.4174; H 0.1775 0.6226 0.3573; H 0.5748 0.2400 0.4552; H 0.3976 0.2302 0.4072; H 0.4487 0.3174 0.4766; H 0.8457 0.6324 0.4580; H 0.8690 0.5056 0.4887; H 0.7174 0.5609 0.5079; H 0.3745 0.4474 0.3531; H 0.5368 0.5931 0.3650; H 0.4274 0.5379 0.4224; H 0.8632 0.3471 0.1365; H 0.8469 0.4753 0.1054; H 0.8708 0.3555 0.0611; H 0.5501 0.4440 0.0157; H 0.3816 0.3013 0.9972; H 0.5725 0.3205 0.9742; H 0.4166 0.0665 0.0483; H 0.6015 0.0878 0.0955; H 0.6067 0.1136 0.0223; H 0.1498 0.3878 0.1027; H 0.2847 0.4368 0.0512; H 0.2660 0.5455 0.1041; H 0.4753 0.4510 0.2586; H 0.2643 0.3969 0.2293; H 0.3869 0.5542 0.2331; H 0.6642 0.5843 0.1028; H 0.7361 0.5746 0.1761; H 0.6147 0.6632 0.1612; H 0.5194 0.9087 0.1719; H 0.4868 0.8901 0.0945; H 0.4383 0.7601 0.1319; H 0.1802 0.7744 0.2292; H 0.1481 0.6478 0.1758; H 0.9934 0.7088 0.1797; H 0.1443 0.8202 0.0217; H 0.9782 0.7205 0.0514; H 0.1510 0.6818 0.0449; H 0.8087 0.7987 0.0846; H 0.9024 0.9134 0.0407; H 0.7451 0.9236 0.0794; H 0.0095 0.9968 0.2537; H 0.8957 0.8457 0.2182; H 0.8075 0.9588 0.2163; H 0.0732 0.1864 0.1028; H 0.1053 0.2193 0.1804; H 0.9054 0.1586 0.1416"}, "gas": {"In2(hmds)4Cl2": {"search": "The learned potential OrbMol-v2 relaxed 40 shaken starts, with any groups turned, and no other isomer tried. DFT relaxed the shape that it has in the crystal's start, and the potential's lowest. They ended within 0.3 kJ/mol.", "ligand_atoms_at_bonding_distance": "In has 2 Cl and 2 N (×2)", "dipole_D": 0.47, "structure_Å": "In 0.010 -1.295 -1.270; In 0.074 1.367 1.429; Cl -0.384 -1.170 1.264; Cl 0.609 1.197 -1.106; Si 0.822 -4.321 -1.546; Si 3.218 -2.358 -1.442; Si -3.283 -1.549 -2.032; Si -1.224 -0.607 -4.118; Si -2.331 1.549 3.481; Si -2.891 2.927 0.798; Si 3.012 0.820 3.072; Si 2.478 3.424 1.538; N 1.509 -2.720 -1.360; N -1.646 -1.154 -2.506; N -1.833 2.028 1.870; N 1.967 1.845 2.106; C 2.049 -5.686 -1.131; C -0.635 -4.504 -0.362; C 0.191 -4.592 -3.300; C 3.930 -2.934 -3.092; C 3.553 -0.514 -1.298; C 4.178 -3.189 -0.047; C -4.511 -0.325 -2.776; C -3.509 -1.479 -0.166; C -3.766 -3.278 -2.613; C 0.639 -0.787 -4.378; C -2.078 -1.644 -5.441; C -1.643 1.205 -4.405; C -3.465 0.048 3.480; C -3.175 2.966 4.394; C -0.795 1.090 4.477; C -2.899 4.767 1.209; C -2.409 2.754 -1.009; C -4.667 2.301 0.946; C 2.503 -0.989 3.036; C 4.784 0.895 2.425; C 3.038 1.356 4.880; C 3.321 4.410 2.904; C 3.625 3.333 0.049; C 0.948 4.400 1.017; H 2.367 -5.644 -0.079; H 2.949 -5.670 -1.764; H 1.550 -6.657 -1.294; H -1.443 -3.776 -0.547; H -0.313 -4.385 0.685; H -1.090 -5.504 -0.469; H 1.004 -4.495 -4.039; H -0.589 -3.856 -3.556; H -0.251 -5.596 -3.413; H 3.477 -2.380 -3.929; H 3.758 -4.008 -3.270; H 5.019 -2.764 -3.126; H 3.176 -0.076 -0.360; H 3.135 0.072 -2.131; H 4.647 -0.367 -1.313; H 4.291 -4.273 -0.194; H 3.689 -3.030 0.927; H 5.191 -2.756 0.013; H -4.490 -0.306 -3.877; H -4.328 0.700 -2.416; H -5.532 -0.610 -2.473; H -3.180 -0.519 0.262; H -2.979 -2.280 0.373; H -4.584 -1.595 0.058; H -3.084 -4.046 -2.216; H -3.752 -3.357 -3.711; H -4.785 -3.527 -2.272; H 0.996 -1.818 -4.230; H 1.234 -0.116 -3.734; H 0.874 -0.501 -5.418; H -3.175 -1.574 -5.393; H -1.803 -2.708 -5.362; H -1.770 -1.290 -6.440; H -1.116 1.848 -3.684; H -2.721 1.407 -4.307; H -1.335 1.508 -5.420; H -2.982 -0.805 2.976; H -4.418 0.243 2.966; H -3.696 -0.255 4.515; H -4.102 3.300 3.904; H -2.505 3.836 4.481; H -3.441 2.640 5.413; H -0.064 1.913 4.525; H -0.279 0.189 4.100; H -1.096 0.856 5.513; H -3.616 5.296 0.559; H -1.908 5.220 1.048; H -3.191 4.957 2.253; H -2.332 1.705 -1.335; H -1.457 3.249 -1.254; H -3.192 3.238 -1.618; H -5.085 2.408 1.958; H -4.751 1.242 0.654; H -5.306 2.888 0.265; H 2.451 -1.395 2.015; H 1.536 -1.184 3.523; H 3.268 -1.563 3.587; H 4.848 0.547 1.382; H 5.418 0.235 3.040; H 5.221 1.905 2.473; H 2.049 1.239 5.350; H 3.345 2.406 4.998; H 3.751 0.733 5.446; H 4.248 3.938 3.264; H 2.652 4.547 3.769; H 3.588 5.410 2.522; H 3.156 2.771 -0.774; H 4.580 2.841 0.288; H 3.853 4.348 -0.318; H 0.215 4.494 1.836; H 0.432 3.978 0.136; H 1.254 5.420 0.731"}, "InC12ClH36N2Si4 (the monomer)": {"search": "The learned potential OrbMol-v2 relaxed 40 shaken starts, with its groups turned and its ligands swung about the metal. DFT relaxed the shape that it has in the crystal's start, and the potential's lowest. They ended within 0.3 kJ/mol.", "net_unpaired_electrons": 0, "ligand_atoms_at_bonding_distance": "In has 1 Cl and 2 N", "dipole_D": 2.74, "structure_Å": "In 0.359 0.410 0.310; Cl 1.721 1.967 1.486; Si -1.531 -2.003 1.339; Si 1.517 -2.101 2.013; Si -0.957 2.740 -1.530; Si -0.215 0.007 -2.847; N 0.106 -1.396 1.247; N -0.376 1.087 -1.481; C -2.724 -0.622 0.860; C -1.800 -3.451 0.167; C -1.954 -2.535 3.095; C 1.686 -1.519 3.792; C 1.405 -3.981 1.964; C 3.057 -1.601 1.052; C 0.427 3.933 -1.968; C -1.657 3.201 0.157; C -2.355 2.895 -2.784; C 0.960 -1.395 -2.383; C -1.870 -0.744 -3.336; C 0.526 0.902 -4.328; H -2.562 -0.245 -0.164; H -2.657 0.232 1.556; H -3.762 -0.993 0.907; H -1.151 -4.304 0.420; H -1.585 -3.167 -0.876; H -2.845 -3.801 0.210; H -1.856 -1.690 3.795; H -1.310 -3.350 3.459; H -2.996 -2.892 3.142; H 0.812 -1.812 4.395; H 1.770 -0.421 3.829; H 2.584 -1.944 4.269; H 1.361 -4.349 0.926; H 0.533 -4.379 2.503; H 2.306 -4.412 2.432; H 3.216 -0.510 1.041; H 3.018 -1.963 0.012; H 3.951 -2.045 1.521; H 0.850 3.711 -2.960; H 1.242 3.863 -1.229; H 0.069 4.976 -1.979; H -0.901 3.155 0.958; H -2.504 2.550 0.432; H -2.033 4.237 0.135; H -3.202 2.244 -2.516; H -2.047 2.648 -3.811; H -2.723 3.935 -2.793; H 0.607 -1.989 -1.524; H 1.970 -1.017 -2.149; H 1.066 -2.088 -3.235; H -2.589 0.029 -3.649; H -2.322 -1.298 -2.497; H -1.748 -1.448 -4.175; H 1.521 1.307 -4.084; H -0.100 1.737 -4.677; H 0.644 0.203 -5.173"}}}, "run_times": ["r²SCAN single point on a molecule, to choose its spin, in VASP (112 atoms): 148 s on 32 vCPUs (AMD EPYC).", "rev-vdW-DF2 relaxation of a crystal and its cell in VASP (224 atoms): 1,439 s on 32 vCPUs (AMD EPYC).", "single points on a crystal, up to r²SCAN+rVV10, in VASP (224 atoms): 895 s on 32 vCPUs (Intel Xeon).", "single points on a crystal, up to PBE0, in VASP (224 atoms): 6,602 s on 32 vCPUs (AMD EPYC).", "rev-vdW-DF2 single point on a molecule in its crystal's shape, in VASP (112 atoms): 450 s on 32 vCPUs (Intel Xeon).", "a search of a molecule's shapes, with the learned potential OrbMol-v2, 3 runs (56 to 112 atoms): 223 to 493 s each on 8 vCPUs (AMD EPYC).", "rev-vdW-DF2 relaxation of a molecule in VASP, 2 runs (112 atoms): 816 to 1,556 s each on 32 vCPUs (AMD EPYC).", "single points on a molecule, up to r²SCAN+rVV10, in VASP (112 atoms): 1,413 s on 32 vCPUs (AMD EPYC).", "single points on a molecule, up to PBE0, in VASP (112 atoms): 3,081 s on 32 vCPUs (AMD EPYC).", "r²SCAN single point on a molecule, to choose its spin, in VASP (56 atoms): 71 s on 16 vCPUs (AMD EPYC).", "rev-vdW-DF2 relaxation of a molecule in VASP, 2 runs (56 atoms): 728 to 2,301 s each on 16 vCPUs (AMD EPYC).", "single points on a molecule, up to r²SCAN+rVV10, in VASP (56 atoms): 698 s on 16 vCPUs (AMD EPYC).", "single points on a molecule, up to PBE0, in VASP (56 atoms): 329 s on 16 vCPUs (AMD EPYC)."]}